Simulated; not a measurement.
{"material": "amorphous Ge₁₉In₁₆As₅Se₆₀", "nominal_atomic_percent": {"As": 5.0, "Ge": 19.0, "In": 16.0, "Se": 60.0}, "how_its_cells_were_made": "A learned potential (a NEP) cooled 6 melts of about 100 atoms (starting temperature 1200 K) at 0.7 K/ps, under 0.3 GPa, and another, PET-MAD, annealed them. VASP, in r²SCAN+rVV10 without spin, then relaxed each glass's atoms and volume at 0 K. The melts were cooled under a load, which was chosen to bring six trial glasses near their measured densities. So fast a quench leaves more disorder than a real glass has, and the composition may really crystallise or unmix.", "cells": 6, "density": {"method": "The volume that VASP's r²SCAN+rVV10 gave after the learned potential's quench.", "known_error": "It was about 4% under the measured density in 32 chalcogenide glasses and films.", "g_per_cm3": 4.87}, "thermal_conductivity": {"method": "Calculated by the harmonic theory of Allen and Feldman, in r²SCAN+rVV10 without spin, by our plane-wave PAW DFT code. That relaxed each cell's atoms again at its volume, to 0.003 eV/Å, and found its force constants by perturbation theory, at 300 eV and Γ. They were interpolated to 4×4×4 wavevectors, with the long-ranged forces of the Born charges. A mode's diffusivity sums its couplings to the others by the heat flux, and we gave that sum's delta function a Gaussian's standard deviation of 0.39 to 0.43 meV, which is four spacings of the lower half of the modes. The modes have Bose–Einstein statistics, and the structure is frozen at every temperature. Anharmonicity, the long free paths of sound waves, any electrons' heat and a film's interfaces are left out.", "known_error": "It usually reads low, and it failed its check on changes. For about 35 chalcogenide glasses and films at room temperature, it gave a median of about 0.75 of the measured value, and 0.6 to 1.15 for eight in ten. Most bulk selenides read about 0.7, as did Ge₂Sb₂Te₅, the best-measured film, while one laboratory's films and two Te-rich glasses mostly read high. It followed the changes among bulk Ge–Ga–Se glasses, but among like tellurides it did worse than assuming none. Other temperatures are unchecked, and many such glasses soften or crystallise below 600 K.", "numerical_tests": "In tests on about ten chalcogenide cells, another k-point moved the value at 300 K by up to 4%, and the recommended 500 eV by about 1% at most. Leaving out the Born charges' forces lowered it by 2 to 6%. VASP's force constants, with our own sum, gave 7% more in one cell. Twice the atoms moved GeSe₂'s by −1 ± 3%.", "cautions": ["Some of these results are doubtful; see the notes after them."], "at_300_k_w_per_m_k": 0.176, "its_standard_error_over_the_cells": 0.002, "by_cell_at_300_k_w_per_m_k": {"1": 0.179, "2": 0.172, "3": 0.171, "4": 0.183, "5": 0.177, "6": 0.176}, "thermal_diffusivity_at_300_k_mm2_per_s": 0.127, "by_temperature_w_per_m_k": {"100 K": 0.156, "150 K": 0.168, "200 K": 0.173, "250 K": 0.175, "300 K": 0.176, "400 K": 0.178, "500 K": 0.179, "600 K": 0.179}, "notes_on_the_results": {"cautions": ["In cells 1 and 3, some interpolated modes away from Γ are imaginary, and are left out."]}}, "minimum_thermal_conductivity": {"method": "Cahill and Pohl's formula, for comparison, with the speeds of sound from Voigt's averages of VASP's r²SCAN+rVV10 elastic constants. For those a learned potential proposed how the ions follow a strain.", "known_error": "It reads high. For about 35 chalcogenides, the value at 300 K was a median 1.3 times the measured one, and 1.1 to 2.1 for eight in ten. Such cells' Young's moduli average about 14% under the measured ones, so the speeds are probably a little low.", "longitudinal_and_transverse_speeds_km_per_s": [2.55, 1.39], "at_300_k_w_per_m_k": 0.31, "at_high_temperature_w_per_m_k": 0.32}, "thermodynamics": {"method": "Our harmonic sums over the same r²SCAN+rVV10 modes of our DFT code, at constant volume.", "known_error": "They weren't checked against measurements. They leave out anharmonicity, expansion, the glass transition and the configurational entropy.", "heat_capacity_j_per_g_k": {"100 K": 0.212, "150 K": 0.251, "200 K": 0.27, "250 K": 0.28, "300 K": 0.285, "400 K": 0.291, "500 K": 0.294, "600 K": 0.296}, "vibrational_entropy_at_300_k_j_per_k_and_mole_of_atoms": 41.1, "zero_point_energy_mev_per_atom": 25.9}, "vibrations": {"method": "Our sums over the same harmonic r²SCAN+rVV10 modes and Allen–Feldman diffusivities of our DFT code, with the cells pooled. A participation ratio is 1 where all atoms share a mode's energy equally.", "known_error": "They weren't checked against measurements. In four cells of various glasses, VASP's wavenumbers agreed within about 5 cm⁻¹ (root mean square). So small a cell describes the lowest band poorly, and overstates a localised mode's participation ratio.", "columns": ["per cent of the modes", "their mean diffusivity in mm²/s", "per cent of the conductivity at 300 K", "their mean participation ratio at Γ", "per cent of the infrared intensity at Γ, by the Born charges of every cell"], "by_wavenumber_per_cm": {"0 to 20": [1.8, 0.567, 8.3, 0.34, 0.2], "20 to 40": [7.6, 0.318, 20.0, 0.45, 1.3], "40 to 60": [10.7, 0.232, 20.5, 0.45, 2.3], "60 to 80": [10.8, 0.178, 15.8, 0.46, 3.2], "80 to 100": [9.5, 0.135, 10.5, 0.43, 4.0], "100 to 120": [7.9, 0.104, 6.6, 0.4, 4.4], "120 to 140": [5.8, 0.078, 3.6, 0.29, 6.2], "140 to 160": [6.0, 0.059, 2.8, 0.22, 8.5], "160 to 180": [6.8, 0.059, 3.1, 0.21, 14.1], "180 to 200": [7.5, 0.056, 3.3, 0.23, 12.3], "200 to 220": [6.6, 0.043, 2.2, 0.2, 10.4], "220 to 240": [4.7, 0.034, 1.2, 0.12, 8.9], "240 to 260": [4.0, 0.023, 0.7, 0.09, 7.0], "260 to 280": [4.3, 0.021, 0.7, 0.09, 6.8], "280 to 300": [3.5, 0.02, 0.5, 0.08, 6.5], "300 to 320": [2.1, 0.015, 0.2, 0.06, 3.4], "320 to 340": [0.3, 0.005, 0.0, 0.04, 0.5]}}, "dielectric_response": {"method": "Perturbation theory in r²SCAN+rVV10 by our DFT code, on one shifted k-point, with the ions' part from the harmonic modes at Γ. One soft mode can dominate that part in a cell, so these are medians over every cell.", "known_error": "These weren't checked against measurements, and defect levels in a quenched cell's gap can inflate them. In 99 chalcogenide cells the electronic constant was a median 6% above that of a method in VASP, and the static one 9%. In cells 1, 2, 4 and 5, the program warned that the k-points may be too few for this response.", "electronic_dielectric_constant": 8.1, "static_dielectric_constant": 15.5, "mean_born_charges_e": {"As": 1.52, "Ge": 2.36, "In": 3.09, "Se": -1.69}}, "run_times": ["r²SCAN+rVV10 relaxation, perturbation theory with a field and Allen–Feldman sums in our DFT code, 6 runs (98 to 102 atoms): 902 to 1,119 s each on 16 vCPUs (AMD EPYC)."]}